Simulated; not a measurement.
{"formula": "LuAu2", "space_group": "I4/mmm", "property": "Bader charges", "method": {"name": "r²SCAN, with Bader's analysis of the density", "program": "our DFT code", "known_error": "In our tests on over 100 crystals, our DFT code's and VASP's mean charges of an element differed by 0.01 e in the median, and by about 0.3 e at most, in perchlorates, where our DFT code's match a calculation with all the electrons."}, "notes": ["A Bader charge is not an oxidation state: in a salt it's usually smaller, and in an alloy it also counts how the atoms share the space.", "Our own script averages the atoms' charges, and gives any maximum of the density on a bond between two like atoms of a non-metal or metalloid to those atoms.", "Electrons between the atoms, as in an electride, count as an atom's unless the density has a maximum there.", "The values leave out spin–orbit coupling."], "structure": {"cell": {"a": 3.652, "c": 8.906}, "sites": [["Lu", "2a", 0, 0, 0], ["Au", "4e", 0, 0, 0.3356]], "relaxed_in": "r²SCAN", "starting_structure": "a calculated one from the Materials Project"}, "values": {"mean_charges_e": {"Lu": 1.77, "Au": -0.89}, "mean_basin_volumes_Å3": {"Lu": 13.5, "Au": 22.9}}, "ground_state": {"method": "r²SCAN", "program": "our DFT code", "energy_above_hull_meV_per_atom": 0, "magnetic_order": "none"}, "run_times": {"this_property": ["Our DFT code, r²SCAN single point with Bader charges (3 atoms, 3,888 k-points): 18 s on 4 vCPUs (AMD EPYC)."]}}